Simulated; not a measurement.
{"material": "amorphous Si₅₀Al₄₀Ti₁₀ oxide", "nominal_atomic_percent": {"Al": 14.29, "O": 64.29, "Si": 17.86, "Ti": 3.57}, "how_its_cells_were_made": "The learned potential PET-MAD-S 1.6 cooled 6 melts of about 98 atoms (starting temperature 3800 to 4500 K) at 84 to 99 K/ps, with its pressure corrected to DFT's, to 45% of their starting temperature, and then to 300 K in a few ps. VASP, in r²SCAN+rVV10 without spin, then relaxed each glass's atoms and volume at 0 K. Springs kept the hot anions from pairing. So fast a quench leaves more disorder than a real glass has, and the composition may really crystallise or unmix.", "cell": "Number 4 of 6. One cell's values scatter about the glass's.", "atoms_in_the_cell": {"Al": 14, "O": 63, "Si": 18, "Ti": 3}, "structure": {"method": "A learned potential's quench, last relaxed in r²SCAN+rVV10 by our DFT code.", "cubic_cell_side_angstrom": 10.664, "positions_angstrom": {"Al": [[3.07, 5.97, 4.73], [7.04, 4.04, 2.38], [0.75, 8.02, 3.25], [0.38, 6.97, 0.86], [3.89, 3.89, 2.72], [4.0, 2.4, 8.31], [10.18, 0.15, 3.98], [1.95, 10.02, 4.9], [7.49, 0.17, 4.62], [0.94, 2.78, 7.63], [5.06, 9.83, 5.84], [2.14, 1.37, 2.59], [1.42, 4.73, 2.31], [6.04, 6.87, 5.18]], "O": [[5.45, 4.35, 2.65], [9.67, 5.68, 5.56], [4.29, 3.79, 7.29], [0.3, 9.3, 4.42], [1.11, 10.33, 9.21], [0.5, 4.94, 0.63], [3.93, 0.29, 5.04], [9.07, 4.73, 9.76], [1.49, 6.36, 5.37], [1.26, 6.5, 2.42], [5.16, 2.7, 5.18], [5.15, 7.49, 0.35], [2.62, 7.57, 7.95], [4.74, 9.03, 7.32], [7.69, 8.63, 1.49], [0.83, 3.96, 6.43], [8.45, 9.69, 3.69], [4.37, 9.13, 2.18], [2.59, 8.66, 3.96], [4.15, 6.79, 5.99], [7.31, 2.45, 1.74], [4.11, 6.66, 3.45], [2.63, 4.51, 3.78], [2.51, 5.31, 9.39], [9.68, 1.43, 2.9], [9.64, 7.38, 3.08], [2.4, 1.66, 7.76], [4.96, 4.96, 10.37], [3.47, 2.88, 9.88], [6.15, 0.79, 3.75], [2.97, 4.43, 1.28], [1.95, 9.94, 6.62], [8.0, 5.24, 1.52], [1.21, 2.78, 2.12], [0.49, 6.12, 7.85], [9.07, 0.81, 5.33], [6.88, 3.35, 7.19], [1.29, 7.49, 10.11], [3.39, 9.28, 10.39], [3.77, 2.03, 3.03], [2.02, 0.32, 1.25], [7.41, 2.53, 9.78], [7.89, 4.2, 3.94], [7.35, 7.08, 3.83], [0.43, 3.1, 9.22], [1.34, 0.79, 4.05], [5.47, 1.44, 8.28], [5.05, 6.73, 8.46], [7.14, 6.31, 9.85], [0.11, 1.11, 7.26], [8.33, 0.35, 0.36], [5.87, 10.09, 0.33], [9.63, 2.76, 0.72], [7.54, 9.05, 9.36], [0.69, 8.72, 1.55], [6.74, 10.29, 6.13], [9.16, 9.56, 7.13], [5.28, 8.6, 4.58], [10.29, 4.28, 3.03], [5.95, 5.17, 5.52], [7.02, 7.59, 6.55], [9.43, 7.05, 0.28], [8.18, 1.2, 7.83]], "Si": [[10.25, 2.78, 2.34], [1.51, 0.23, 7.79], [1.7, 6.6, 8.83], [8.05, 1.94, 0.46], [6.93, 2.15, 8.27], [4.7, 9.01, 0.6], [10.34, 3.95, 10.31], [4.79, 1.48, 4.24], [3.44, 4.39, 10.37], [5.58, 3.84, 6.3], [7.43, 9.64, 0.21], [4.12, 7.53, 7.44], [0.46, 5.54, 6.31], [5.56, 6.37, 9.93], [9.27, 0.49, 6.93], [8.4, 5.87, 0.07], [8.22, 8.21, 2.98], [4.1, 8.24, 3.47]], "Ti": [[7.42, 8.99, 7.49], [8.96, 5.54, 3.9], [1.67, 9.61, 0.18]]}}, "density": {"method": "The volume that VASP's r²SCAN+rVV10 gave after the learned potential's quench.", "known_error": "It was 4% from the measured density (root mean square) in 45 oxide glasses and dense films.", "g_per_cm3": 2.79}, "thermal_conductivity": {"method": "Calculated by the harmonic theory of Allen and Feldman, in r²SCAN+rVV10 without spin, by our plane-wave PAW DFT code. That relaxed the cell's atoms again at its volume, to 0.003 eV/Å, and found its force constants by perturbation theory, at 500 eV and Γ. They were interpolated to 4×4×4 wavevectors, with the long-ranged forces of the Born charges. A mode's diffusivity sums its couplings to the others by the heat flux, and we gave that sum's delta function a Gaussian's standard deviation of 1.5 meV, which is four spacings of the lower half of the modes. The modes have Bose–Einstein statistics, and the structure is frozen at every temperature. Anharmonicity, the long free paths of sound waves, any electrons' heat and a film's interfaces are left out.", "known_error": "It usually reads low, and it failed its check on films. For about 55 bulk oxide glasses at room temperature, it gave a median 0.8 of the measured value, and 0.65 to 1.1 for eight in ten. About a quarter of those were measured as diffusivities, which we multiplied by our own heat capacities. For 19 oxide and nitride films the median was 0.8 too, but that range was 0.5 to 1.6, and it predicted the changes between one laboratory's films no better than assuming none. In–Zn and In–Ga–Zn oxides read 0.45 to 0.75, and no oxide of Hf or Zr could be checked. Other temperatures are nearly unchecked, and the cold values can be much lower still, as Si₃N₄'s was at 100 K.", "at_300_k_w_per_m_k": 1.06, "along_x_y_and_z_at_300_k_w_per_m_k": [1.08, 0.974, 1.12], "by_temperature_w_per_m_k": {"100 K": 0.489, "150 K": 0.706, "200 K": 0.861, "250 K": 0.973, "300 K": 1.06, "400 K": 1.17, "500 K": 1.24, "600 K": 1.28}}, "dielectric_response": {"method": "Perturbation theory in r²SCAN+rVV10 by our DFT code, on a shifted 2×2×2 mesh, with the ions' part from the harmonic modes at Γ. One soft mode can dominate that part in a cell.", "known_error": "These weren't themselves checked against measurements. In 356 oxide cells both constants were a median 2% above those of a method in VASP, whose static constant erred by about 25% against measured oxides. That one was 1.6 to 1.8 times too high for five of nine films with much La or Zr, and only 0.4 to 0.6 of the four highest measured constants, those of Nb₂O₅, SrTa₂O₆, LaLuO₃ and a bismuth borate.", "electronic_dielectric_constant": 2.66, "static_dielectric_constant": 6.98, "mean_born_charges_e": {"Al": 2.83, "O": -1.76, "Si": 3.3, "Ti": 3.88}}, "run_times": ["r²SCAN+rVV10 relaxation, perturbation theory with a field and Allen–Feldman sums in our DFT code (98 atoms): 394 s on 16 vCPUs (AMD EPYC)."]}